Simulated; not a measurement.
{"material": "amorphous SiO₂/largely crystalline HfO₂ with an oxide layer of 50% La and 50% Pm", "family": "dipole layers between amorphous silica and largely crystalline hafnia", "design": {"dopant": "La", "codopant": "Pm", "share": 50}, "added_cations_1e14_per_cm2": {"La": 3.63, "Pm": 3.63}, "method": "Learned potentials made this structure. NEP89 quenched the two films, and PET-MAD relaxed them, and then, with every mass set to 25 u, melted the middle of the stack at 5000 K, held it at 3200 K for 4.5 ps, cooled it to 1400 K in 9 ps and then to 100 K, and relaxed it. r²SCAN in our DFT code at 500 eV (PAW, Γ point, dipole correction) then relaxed it for up to 12 steps, towards 0.12 eV/Å. Atoms tagged 0 stayed where the potentials put them, and those tagged 2 moved as one body. The undoped stacks' and crystalline oxides' values were calculated beforehand in our DFT code, with the same PAW files. A threshold shift is the vacuum step of a blank, which is the same stack with a layer of HfO₂, less this stack's. The learned potential is poor for open 4f shells, so it melted La in place of Pm, and only the DFT relaxation tells the two apart. There Pm is trivalent, with its 4f electrons held in the core, so their levels are left out of the gap.", "check_against_measurements": "This method missed its check: for six elements, differences between mean shifts were 0.32 V off, where 0.25 was allowed and predicting no change gives 0.44. That supports a large change's direction, and not its size. The other quantities are unchecked. No measured shift was compared for Pm.", "limits": "There is no silicon channel, gate metal or fixed charge, and the layer was put at the interface by hand. The potentials have no explicit long-range electrostatics. PET-MAD's energies favour large dipoles more than r²SCAN's do, so it probably exaggerates differences between layers. The slab's free faces can set its gap. The melt's height is fixed by an assumed volume for each oxide, which the added thickness mostly repeats.", "note": "This is one small glass. Its step scatters from glass to glass by 0.6 to 1.2 V, depending on the layer, so only the mean of many is a prediction. A state's shares are as our DFT code divides it among the atoms, and another division would give other shares.", "caution": "Some of these results are doubtful; see the notes after them.", "zero_of_the_shifts": "The blank only adds HfO₂ to HfO₂, which should shift nothing, yet its vacuum step lies 0.26 ± 0.05 V from that of the stack with no layer, for an unknown cause. So the zero of these shifts is unsure by about that much, and those from the blank were mostly more negative than the measured ones.", "threshold_shift_of_all_cells_V": {"mean": -0.675, "standard_error": 0.064, "cells": 128, "mean_from_the_stack_with_no_layer": -0.411}, "r2SCAN": {"vacuum_step_hafnia_less_silica_eV": -1.089, "slab_gap_eV": 3.932, "highest_filled_state_shares": {"O": 0.93, "Si": 0.01, "Hf": 0.01, "La": 0.04, "Pm": 0.0}, "lowest_empty_state_shares": {"O": 0.43, "Si": 0.0, "Hf": 0.53, "La": 0.01, "Pm": 0.02}, "threshold_shift_V": -0.519, "largest_force_left_eV_per_angstrom": 0.113, "dopants": {"La": {"effective_coordination_number": 5.17, "oxygen_bond_angstrom": 2.433, "share_of_its_oxygens_on_Si": 0.21, "share_of_its_oxygens_on_Hf": 0.68}, "Pm": {"effective_coordination_number": 4.67, "oxygen_bond_angstrom": 2.336, "share_of_its_oxygens_on_Si": 0.33, "share_of_its_oxygens_on_Hf": 0.61}}, "Si_O_Si_bridges": 45, "oxygens_on_one_Si": 6, "O_O_bonds": 0}, "structure_from_the_learned_potentials": {"cell_angstrom": [10.5, 10.5, 29.0], "elements": "O O O Si O Si O Si O O O Si Si O Si O Si O O Si O O O Si Si O O O Si Si O Si O Si O Si O Si O Si O O Si O Si O O O O Si O O O O O O O O O O Si O Si O Si O O O O O Si O Hf Hf O Hf O O O O O O Hf O Hf Hf O Hf O Hf O O O O O Hf Hf Hf O O Hf O Hf O O O O Hf Hf O O O Hf O O O Hf O O Hf O O O Hf O O O O O O Hf O Hf O O O Hf O O Hf O O Hf O La O O O Pm O O O Pm Pm O O La Pm O O O La La O", "tags": "11101001101000111110100100000011100101010110010010110101001111001000111022211212212212111122111211121212112121212212112221222121211121221212122111111111111111111111", "positions_angstrom": [[2.416, 5.906, 9.711], [5.821, 0.014, 11.647], [4.363, 0.529, 9.591], [3.048, 6.274, 8.272], [6.311, 6.474, 9.867], [3.704, 4.766, 5.807], [3.866, 1.414, 7.318], [4.409, 0.658, 11.187], [0.898, 1.917, 13.49], [5.513, 8.206, 5.193], [8.542, 6.809, 11.578], [8.765, 9.824, 6.125], [5.03, 0.634, 8.134], [2.208, 0.648, 5.369], [2.266, 8.994, 11.408], [3.356, 10.14, 11.909], [5.689, 7.491, 8.779], [8.082, 9.516, 11.047], [8.474, 1.42, 9.648], [8.962, 6.721, 6.316], [1.072, 5.951, 12.2], [8.94, 5.704, 7.596], [10.147, 10.12, 5.281], [2.42, 6.051, 11.344], [7.987, 1.631, 8.112], [7.657, 6.452, 5.346], [0.04, 3.918, 8.753], [5.44, 9.821, 7.243], [5.764, 9.775, 5.636], [8.961, 4.293, 8.393], [3.938, 2.127, 11.694], [6.508, 9.202, 11.036], [1.042, 1.393, 9.0], [3.611, 1.467, 5.717], [2.461, 5.691, 5.204], [6.997, 6.528, 11.358], [8.666, 0.412, 7.315], [10.232, 2.165, 12.433], [1.766, 6.825, 7.451], [0.986, 10.267, 8.93], [6.324, 6.992, 7.39], [7.946, 4.205, 9.721], [3.804, 3.53, 10.795], [6.371, 1.542, 8.185], [6.106, 6.777, 5.784], [9.592, 0.749, 11.936], [8.414, 3.063, 7.463], [5.112, 5.533, 5.381], [2.034, 9.428, 9.848], [1.471, 6.856, 5.842], [6.068, 8.916, 9.506], [10.076, 9.858, 9.613], [4.819, 0.511, 5.041], [3.412, 4.784, 11.766], [8.879, 8.308, 6.721], [5.264, 3.722, 10.112], [3.632, 4.993, 7.428], [3.628, 3.132, 5.395], [1.039, 9.121, 12.41], [0.359, 2.886, 11.111], [9.055, 0.202, 10.517], [6.234, 7.905, 12.005], [1.202, 9.896, 5.787], [1.726, 8.403, 5.308], [6.764, 3.809, 10.859], [1.096, 9.805, 7.392], [4.09, 7.516, 8.471], [7.354, 10.024, 5.308], [6.954, 2.571, 11.83], [2.577, 3.281, 9.751], [0.995, 2.899, 9.629], [10.402, 6.494, 5.575], [4.223, 9.414, 23.525], [9.48, 9.409, 23.537], [5.37, 0.661, 23.959], [2.971, 9.566, 19.641], [2.997, 9.12, 15.202], [0.444, 2.409, 22.141], [9.718, 6.063, 17.914], [5.695, 5.913, 22.14], [5.366, 4.164, 23.954], [5.063, 0.772, 14.148], [4.219, 5.911, 23.525], [8.226, 2.409, 21.954], [5.986, 0.42, 18.501], [1.561, 0.661, 22.423], [6.968, 4.212, 20.308], [0.402, 4.471, 18.421], [1.843, 2.868, 18.14], [5.748, 4.318, 18.505], [0.446, 9.411, 22.142], [8.221, 5.913, 21.954], [1.741, 0.653, 20.321], [9.535, 1.48, 18.796], [7.588, 9.438, 18.335], [1.556, 7.66, 22.419], [2.804, 4.115, 16.539], [2.816, 2.399, 19.822], [7.038, 7.466, 20.225], [2.93, 0.666, 23.898], [8.108, 9.812, 16.17], [0.123, 7.656, 23.952], [3.087, 5.842, 19.815], [5.365, 7.662, 23.956], [6.61, 5.08, 11.938], [4.129, 0.996, 19.208], [8.184, 0.662, 23.916], [6.258, 7.705, 18.415], [4.22, 2.411, 23.527], [7.057, 7.657, 16.444], [2.969, 5.908, 21.936], [0.054, 3.857, 16.558], [1.557, 4.159, 22.42], [2.974, 9.422, 21.938], [4.174, 3.944, 19.7], [5.701, 9.414, 22.146], [8.145, 2.484, 19.811], [9.801, 7.472, 20.143], [2.926, 4.162, 23.894], [9.478, 2.407, 23.537], [0.441, 5.908, 22.137], [9.465, 4.142, 19.784], [8.18, 7.662, 23.911], [6.811, 4.162, 22.436], [0.123, 4.158, 23.955], [1.828, 9.422, 18.117], [2.973, 2.409, 21.936], [8.55, 1.212, 15.728], [2.927, 7.663, 23.888], [7.12, 0.727, 20.282], [8.541, 6.015, 19.867], [7.788, 9.233, 14.308], [9.475, 5.907, 23.536], [4.867, 9.106, 18.875], [8.18, 4.16, 23.91], [8.23, 9.419, 21.955], [8.392, 6.078, 16.308], [0.127, 0.658, 23.958], [2.337, 7.674, 20.224], [6.815, 0.662, 22.44], [4.762, 6.303, 18.78], [5.7, 2.411, 22.147], [6.81, 7.662, 22.437], [1.691, 4.262, 20.3], [2.786, 0.781, 14.141], [9.839, 6.716, 14.991], [3.049, 7.567, 11.544], [4.737, 4.069, 16.814], [0.447, 4.71, 14.108], [2.365, 2.481, 15.592], [10.061, 9.471, 16.481], [6.077, 10.424, 16.567], [9.52, 8.21, 13.018], [7.161, 2.586, 14.19], [2.236, 5.557, 15.327], [7.71, 4.555, 15.384], [0.184, 1.467, 16.687], [9.442, 9.587, 19.809], [7.228, 5.75, 18.172], [2.071, 5.63, 18.049], [9.244, 3.166, 13.219], [5.324, 9.158, 14.57], [1.46, 7.882, 16.413], [6.668, 2.441, 18.344]]}, "structure_after_r2SCAN": {"cell_angstrom": [10.5, 10.5, 29.0], "elements": "O O O Si O Si O Si O O O Si Si O Si O Si O O Si O O O Si Si O O O Si Si O Si O Si O Si O Si O Si O O Si O Si O O O O Si O O O O O O O O O O Si O Si O Si O O O O O Si O Hf Hf O Hf O O O O O O Hf O Hf Hf O Hf O Hf O O O O O Hf Hf Hf O O Hf O Hf O O O O Hf Hf O O O Hf O O O Hf O O Hf O O O Hf O O O O O O Hf O Hf O O O Hf O O Hf O O Hf O La O O O Pm O O O Pm Pm O O La Pm O O O La La O", "tags": "11101001101000111110100100000011100101010110010010110101001111001000111022211212212212111122111211121212112121212212112221222121211121221212122111111111111111111111", "positions_angstrom": [[2.41, 5.9, 9.69], [5.961, 0.04, 11.545], [4.392, 0.483, 9.576], [3.048, 6.274, 8.272], [6.192, 6.434, 9.879], [3.704, 4.766, 5.807], [3.866, 1.414, 7.318], [4.526, 0.666, 11.153], [0.938, 2.034, 13.637], [5.513, 8.206, 5.193], [8.582, 6.85, 11.306], [8.765, 9.824, 6.125], [5.03, 0.634, 8.134], [2.208, 0.648, 5.369], [2.407, 9.018, 11.373], [3.529, 10.119, 11.895], [5.686, 7.483, 8.773], [8.212, 9.593, 11.035], [8.511, 1.468, 9.637], [8.962, 6.721, 6.316], [1.068, 6.072, 12.08], [8.94, 5.704, 7.596], [10.147, 10.12, 5.281], [2.459, 6.083, 11.307], [7.987, 1.631, 8.112], [7.657, 6.452, 5.346], [0.04, 3.918, 8.753], [5.44, 9.821, 7.243], [5.764, 9.775, 5.636], [8.961, 4.293, 8.393], [3.962, 2.128, 11.597], [6.657, 9.221, 10.962], [1.113, 1.433, 8.94], [3.611, 1.467, 5.717], [2.461, 5.691, 5.204], [7.037, 6.543, 11.28], [8.666, 0.412, 7.315], [10.399, 2.285, 12.442], [1.766, 6.825, 7.451], [1.067, 10.307, 8.923], [6.324, 6.992, 7.39], [7.966, 4.239, 9.718], [3.842, 3.554, 10.724], [6.371, 1.542, 8.185], [6.106, 6.777, 5.784], [9.725, 0.893, 11.914], [8.414, 3.063, 7.463], [5.112, 5.533, 5.381], [2.14, 9.478, 9.82], [1.471, 6.856, 5.842], [6.207, 8.889, 9.449], [10.174, 9.931, 9.646], [4.819, 0.511, 5.041], [3.4, 4.772, 11.726], [8.879, 8.308, 6.721], [5.329, 3.748, 10.119], [3.632, 4.993, 7.428], [3.628, 3.132, 5.395], [1.168, 9.173, 12.345], [0.66, 2.897, 11.13], [9.161, 0.31, 10.53], [6.35, 7.954, 11.96], [1.202, 9.896, 5.787], [1.726, 8.403, 5.308], [6.821, 3.839, 10.87], [1.096, 9.805, 7.392], [4.09, 7.516, 8.471], [7.354, 10.024, 5.308], [7.044, 2.611, 11.836], [2.683, 3.316, 9.608], [1.091, 2.938, 9.575], [10.402, 6.494, 5.575], [4.718, 9.906, 23.132], [9.975, 9.902, 23.145], [5.865, 1.154, 23.566], [3.388, 10.062, 19.213], [3.414, 9.385, 14.929], [0.939, 2.902, 21.748], [10.127, 6.465, 17.449], [6.19, 6.405, 21.748], [5.861, 4.656, 23.562], [5.336, 1.078, 13.906], [4.714, 6.403, 23.132], [8.721, 2.902, 21.562], [6.415, 0.908, 18.103], [2.056, 1.154, 22.03], [7.416, 4.676, 19.932], [0.827, 4.907, 18.018], [2.29, 3.352, 17.758], [6.174, 4.789, 18.152], [0.942, 9.903, 21.749], [8.716, 6.405, 21.561], [2.222, 1.148, 19.931], [9.977, 1.837, 18.508], [8.003, 9.869, 17.935], [2.051, 8.152, 22.026], [3.233, 4.527, 16.144], [3.272, 2.88, 19.427], [7.527, 7.982, 19.869], [3.425, 1.158, 23.505], [8.507, 10.169, 15.796], [0.618, 8.148, 23.56], [3.494, 6.326, 19.415], [5.86, 8.154, 23.563], [6.688, 5.119, 11.947], [4.565, 1.513, 18.741], [8.679, 1.154, 23.523], [6.64, 8.179, 18.093], [4.715, 2.903, 23.134], [7.293, 8.069, 16.1], [3.464, 6.4, 21.543], [0.377, 4.138, 16.244], [2.052, 4.652, 22.027], [3.47, 9.914, 21.545], [4.619, 4.433, 19.339], [6.196, 9.906, 21.753], [8.6, 2.956, 19.427], [10.272, 7.973, 19.63], [3.421, 4.655, 23.501], [9.973, 2.899, 23.144], [0.936, 6.4, 21.744], [9.908, 4.606, 19.388], [8.676, 8.154, 23.518], [7.306, 4.654, 22.044], [0.618, 4.65, 23.562], [2.318, 9.93, 17.652], [3.468, 2.901, 21.544], [8.921, 1.56, 15.381], [3.422, 8.156, 23.495], [7.591, 1.18, 19.89], [9.024, 6.52, 19.482], [8.186, 9.458, 13.986], [9.97, 6.4, 23.143], [5.311, 9.612, 18.551], [8.675, 4.653, 23.518], [8.725, 9.911, 21.562], [8.646, 6.477, 15.983], [0.622, 1.151, 23.565], [2.777, 8.169, 19.825], [7.31, 1.155, 22.047], [5.18, 6.783, 18.428], [6.195, 2.904, 21.754], [7.305, 8.155, 22.044], [2.128, 4.747, 19.908], [3.098, 1.072, 13.974], [10.053, 6.997, 14.614], [3.153, 7.571, 11.477], [5.174, 4.586, 16.445], [0.494, 4.953, 13.989], [2.854, 2.84, 15.305], [10.43, 9.826, 16.196], [6.517, 10.907, 16.2], [9.674, 8.242, 12.672], [7.43, 2.853, 14.098], [2.438, 5.826, 14.927], [8.064, 4.877, 15.153], [0.605, 1.78, 16.354], [9.679, 10.083, 19.447], [7.647, 6.24, 17.863], [2.487, 6.097, 17.639], [9.407, 3.409, 13.023], [5.698, 9.44, 14.288], [1.785, 8.23, 16.063], [7.122, 2.923, 17.966]]}, "notes_on_the_results": {"known_limit": "Where our DFT code holds a lanthanide's 4f shell in the core, it uses pslibrary's PAW files with an added f projector. That projector was set by agreement with VASP, so a repeat in VASP isn't wholly independent. "}, "run_times": ["melt and quench of 2 cells with the learned potential PET-MAD, 64 runs (164 atoms): 2,078 to 4,706 s each on 4 vCPUs (AMD EPYC, Intel Xeon).", "r²SCAN relaxation in our DFT code, 128 runs (164 atoms): 149 to 1,070 s each on 16 vCPUs (AMD EPYC, Intel Xeon).", "HSE06 single point in our DFT code, 4 runs (164 atoms): 526 to 915 s each on 16 vCPUs (AMD EPYC, Intel Xeon)."]}